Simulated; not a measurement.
{"formula": "Ca2NbWO6", "space_group": "P2_1/c", "property": "band gap", "method": {"name": "HSE06, without phonons or spin–orbit coupling", "program": "dft", "known_error": "In our one test on a magnet of a 4d or 5d metal HSE06's gap was about 2 eV wider than the measured one, and in 44 magnetic insulators of 3d metals it missed by 0.7 eV on average."}, "notes": ["Spin–orbit coupling, which is left out, may change this gap.", "An atomic sphere holds only a third to three quarters of a 4d or 5d ion's spin.", "Coordinates of k are in the reciprocal axes of the conventional cell.", "The remaining notes are on the crystal's structure and ground state.", "The gap in r²SCAN+U may be too narrow, but a U on Mo or W can also open a gap in a crystal that is really a metal.", "The magnetic orders were compared without spin–orbit coupling, which is strong on W, and can change which is lowest.", "r²SCAN+U can choose the wrong magnetic order, or give one to a crystal that really has none."], "caution": "Some of these results are doubtful; see the notes after them.", "structure": {"cell": {"a": 5.48, "b": 5.682, "c": 9.602, "beta": 125.04}, "sites": [["Ca", "4e", 0.2401, 0.0526, 0.7523], ["Nb", "2a", 0, 0, 0], ["W", "2d", 0.5, 0, 0.5], ["O", "4e", 0.1364, 0.2109, 0.4452], ["O", "4e", 0.2485, 0.6935, 0.4538], ["O", "4e", 0.3403, 0.0368, 0.243]], "relaxed_in": "r²SCAN+U (U = 3 eV on W)", "starting_structure": "a guess, made by putting other elements into a known structure and scaling its cell"}, "values": {"band_gap_eV": 1.13, "gap_type": "indirect", "valence_top_at": "zone-boundary point k = (0.5, 0, −1)", "conduction_bottom_at": "Γ", "least_direct_gap_eV": 1.41, "least_direct_gap_at": "zone-boundary point k = (0, 0, 0.5)", "band_gap_with_spin_orbit_eV": null, "sizes_of_the_largest_moments_within_atomic_spheres_μB": {"W": 1.3}}, "ground_state": {"method": "r²SCAN+U", "program": "dft", "energy_above_hull_meV_per_atom": 63, "band_gap_eV": 1.42, "band_gap_with_spin_orbit_eV": 1.41, "magnetic_order": "antiferromagnetic"}, "notes_on_the_results": {"notes": ["HSE06 can hold up moments and open a false gap in a compound of a 4d or 5d metal that is really a metal, as many ruthenates and molybdates are.", "HSE06 with spin–orbit coupling isn't set up here for magnets. The change that the coupling makes in r²SCAN+U would leave a gap of 1.11 eV, but what it does to this partly filled shell there needn't hold in HSE06.", "The remaining notes are on the crystal's structure and ground state.", "The lowest calculated mixture of competing phases rests on the fitted energy of W, with which that metal's compounds are usually off by 0.1 eV for each of its atoms, and seldom by over 0.3. Alloys and other metal-rich compounds of W are left out in r²SCAN+U, and one of them might lower the mixture.", "In rougher runs, whose k-points may differ, another magnetic order has nearly the lowest one's energy, and a gap in r²SCAN+U that is about 0.4 eV wider.", "A non-collinear magnetic order, of which none was calculated, is likely to be lower."]}, "run_times": {"this_property": ["HSE06 single point with band energies (20 atoms, 36 k-points, bands at 9 k-points, spin-polarised): 73 s on 16 vCPUs (AMD EPYC).", "PBEsol+U single point (20 atoms, 12 k-points, spin-polarised): 16 s on 4 vCPUs (AMD EPYC).", "HSE06 single point (20 atoms, 36 k-points, spin-polarised): 3.3 min on 16 vCPUs (AMD EPYC).", "Together these used 73 vCPU-minutes."]}}